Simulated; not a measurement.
{"formula": "LiNdGeO4", "space_group": "Pbcn", "property": "orbital make-up of the electronic states", "method": {"name": "r²SCAN, with Löwdin's projections of the states", "program": "our DFT code", "known_error": "In our tests on 61 crystals, our DFT code and VASP agreed within 0.05 eV on a centre and 1 point on a share nine times in ten, but another choice of orbitals often changes a share by 10 to 60% of itself, and typically moves a centre by 0.1 eV, or by 0.3 for an early metal's d and 0.7 for a metal's p."}, "notes": ["Our DFT code projects the states on free atoms' orbitals, made orthogonal by Löwdin's method, and our own script averages over energy, so counts and shares are approximate.", "A shell's centre is the mean energy of the middle 80% of its filled states, over all its element's atoms, and its marks are the means around their 10% and 90% points. Its count includes its share of the bonds, so a formally empty shell has one too.", "What a shell has below the lowest energy that is counted, as in the 2s bands of N, O and F, is left out, so its count can be short.", "Energies are from the valence-band top, and states are counted down to −12 eV, or −17 for Ge 4s. A shell may have gaps between its marks, so its centre is a mean and needn't be a level. Weight in a distant band can pull a mark far out, and the centre too.", "The shares of the highest filled and the lowest empty state are means over any states that are degenerate with them. Those within 0.3 eV can differ, since a flatter band nearby can outweigh that state.", "The d shell of Nd is wide enough to take in part of the neighbours' states, so its weight in the filled states can be too high.", "The remaining notes are on the crystal's structure and ground state.", "Nd is calculated as trivalent, with its 4f electrons held in the core, so their moment and levels are left out. Its PAW file is pslibrary's, regenerated with an added f projector that was set by agreement with VASP.", "The gap in r²SCAN is usually too narrow, but the 4f levels that are left out, above all Pr's and Tb's, can really lie inside a wide gap, and make the real one narrower still."], "caution": "Some of these results are doubtful; see the notes after them.", "structure": {"cell": {"a": 5.105, "b": 11.95, "c": 5.403}, "sites": [["Li", "4c", 0, 0.2334, 0.25], ["Nd", "4c", 0, 0.887, 0.25], ["Ge", "4c", 0, 0.611, 0.25], ["O", "8d", 0.1755, 0.2973, 0.5473], ["O", "8d", 0.2506, 0.0431, 0.4136]], "relaxed_in": "r²SCAN", "starting_structure": "a measured one from the Crystallography Open Database"}, "values": {"filled_shells": {"Nd 5d": {"electrons_per_atom": 1.2, "centre_eV": -2.49, "lower_mark_eV": -4.7, "upper_mark_eV": -1.1}, "Ge 4s": {"electrons_per_atom": 0.6, "centre_eV": -6.41, "lower_mark_eV": -10.1, "upper_mark_eV": -5.8}, "Ge 4p": {"electrons_per_atom": 1.0, "centre_eV": -3.64, "lower_mark_eV": -4.3, "upper_mark_eV": -2.5}, "O 2p": {"electrons_per_atom": 5.0, "centre_eV": -1.91, "lower_mark_eV": -4.5, "upper_mark_eV": -0.5}}, "shares_within_0.3_eV_of_the_valence_band_top_percent": {"O 2p": 97, "Nd 5d": 1, "the rest": 2}, "shares_within_0.3_eV_of_the_conduction_band_bottom_percent": {"Ge 4s": 18, "O 2p": 14, "Nd 5d": 11, "Ge 4p": 2, "the rest": 55}, "shares_of_the_highest_filled_state_percent": {"O 2p": 99, "the rest": 1}, "shares_of_the_lowest_empty_state_percent": {"Ge 4s": 17, "O 2p": 12, "Ge 4p": 1, "Nd 5d": 1, "the rest": 69}}, "ground_state": {"method": "r²SCAN", "program": "our DFT code", "energy_above_hull_meV_per_atom": 0, "magnetic_order_without_4f_moments": "none"}, "notes_on_the_results": {"notes": ["The rest of the states lies in shells that aren't named, such as most elements' outer s, or in no orbital, as between the atoms. At the conduction-band bottom it is so large that the named shells are a poor description. Most metals' empty p shells aren't projected on, so their neighbours' counts and shares take in part of that weight."]}, "run_times": {"this_property": ["Our DFT code, r²SCAN single point with density of states (28 atoms, 75 k-points, 550-point k-mesh for the density of states): 42 s on 16 vCPUs (AMD EPYC)."]}}